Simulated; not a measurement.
{"formula": "Sc4RhZn2In", "space_group": "R-3m", "property": "relaxed structure and formation energy", "method": {"name": "r²SCAN", "program": "dft", "known_error": "On alloys and other crystals with few anions or none in our tests, it missed measured formation enthalpies by 0.05 eV per atom and volumes by 1.5% on average. Its competing phases and elements may have used any of our builds. Put on one zero, their energies agreed within 0.13 meV per atom in nine of ten, but about one magnetic run in fifty ended in another state."}, "notes": ["A learned potential took the relaxation's first steps, and DFT finished it. No distortion of lower symmetry was looked for, except any that an order of spins or orbitals brings, so the crystal may be unstable against one.", "The hull is built from a list of measured and predicted phases of these elements, in the same method. Most of those were relaxed by a learned potential and then loosely by DFT, which in a few left the potential's cell as it was.", "In our tests the cohesive energies of 22 transition metals missed by 0.4 eV per atom on average, and a compound carries its elements' errors in proportion.", "The states at the Fermi level are averaged over about 0.1 eV.", "A label such as Sc1 counts that element's sites, in the structure's order.", "Our list of phases has no other structure of this formula, so none was compared."], "values": {"formation_energy_eV_per_atom": -0.594, "energy_above_hull_meV_per_atom": 19, "cohesive_energy_eV_per_atom": 3.96, "band_gap_eV": 0.0, "states_at_fermi_level_per_eV_per_atom": 0.56, "unenhanced_sommerfeld_coefficient_mJ_per_K2_per_mol_of_atoms": 1.33, "density_g_per_cm3": 5.79, "volume_Å3_per_atom": 18.93, "magnetic_order": "none", "dimensions_of_bonding": 3, "is_polar": false, "nearest_neighbours_Å": {"Sc–Rh": 2.69, "Sc–Zn": 2.83, "Sc–In": 2.99}, "neighbours": {"Sc1": "1 Rh at 2.69 Å, 4 Zn (3 at 2.83 and 1 at 3.02 Å), 3 In at 2.99 Å and 6 Sc (3 at 3.32 and 3 at 3.60 Å)", "Sc2": "4 Zn (1 at 2.83 and 3 at 2.99 Å), 3 Rh at 2.87 Å, 1 In at 3.03 Å and 6 Sc (3 at 3.20 and 3 at 3.32 Å)", "Rh": "8 Sc (2 at 2.69 and 6 at 2.87 Å) [cube]", "Zn": "8 Sc (4 at 2.83, 3 at 2.99 and 1 at 3.02 Å) and 3 In at 3.31 Å", "In": "8 Sc (6 at 2.99 and 2 at 3.03 Å) and 6 Zn at 3.31 Å"}, "shortest_distances_of_other_pairs_Å": {"Rh–Zn": 3.4}, "lowest_mixture_of_other_formulas": [{"formula": "Sc6RhZn5", "space_group": "Cmmm", "share_of_atoms": 0.581, "formation_energy_eV_per_atom": -0.519, "structure_is_from": "Alexandria"}, {"formula": "Sc11Rh4In9", "space_group": "Cmmm", "share_of_atoms": 0.273, "formation_energy_eV_per_atom": -0.753, "structure_is_from": "Alexandria"}, {"formula": "Sc5Rh4Zn", "space_group": "P4/mmm", "share_of_atoms": 0.078, "formation_energy_eV_per_atom": -0.94, "structure_is_from": "OQMD"}, {"formula": "Sc2In", "space_group": "P6_3/mmc", "share_of_atoms": 0.068, "formation_energy_eV_per_atom": -0.477, "structure_is_from": "the Materials Project"}], "energy_above_that_mixture_meV_per_atom": 19}, "structure": {"cell": {"a": 4.76, "c": 23.148}, "sites": [["Sc", "6c", 0, 0, 0.1163], ["Sc", "6c", 0, 0, 0.3689], ["Rh", "3a", 0, 0, 0], ["Zn", "6c", 0, 0, 0.2467], ["In", "3b", 0, 0, 0.5]], "relaxed_in": "r²SCAN", "before_relaxation": {"source": "a calculated one from the Alexandria database", "space_group": "R-3m", "cell": {"a": 4.78, "c": 23.304}, "sites": [["Sc", "6c", 0, 0, 0.1163], ["Sc", "6c", 0, 0, 0.369], ["Rh", "3a", 0, 0, 0], ["Zn", "6c", 0, 0, 0.2464], ["In", "3b", 0, 0, 0.5]]}}, "notes_on_the_results": {"notes": ["The formation energy is relative to hcp Sc (ferromagnetic in r²SCAN, unlike the real metal; the moments lower that metal by about 40 meV per Sc atom), fcc Rh, hcp Zn and tetragonal In.", "No lower state came from starting with parallel or opposed spins."]}, "run_times": {"relaxation_and_ground_state": ["The learned potential PET-MAD, first guess at the structure, which DFT may not use (8 atoms): 12 s on 4 vCPUs (AMD EPYC).", "r²SCAN single point, 9 runs (8 atoms): from 7 s (256 k-points, light settings) to 16 s (256 k-points, spin-polarised, light settings) on 4 vCPUs (AMD EPYC), summing to 1.7 min.", "r²SCAN single point, 2 runs (16 atoms, 128 k-points, spin-polarised, light settings): 10 to 11 s each on 16 vCPUs (AMD EPYC).", "r²SCAN relaxation (8 atoms, 256 k-points, 5 steps): 18 s on 4 vCPUs (AMD EPYC).", "r²SCAN single point with band energies (8 atoms, 320 k-points, bands at 154 k-points): 8 s on 16 vCPUs (AMD EPYC).", "Together these used 16 vCPU-minutes."]}}